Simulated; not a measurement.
{"formula": "RbGaVF6", "space_group": "P312", "property": "magnetic ground state among collinear orders", "method": {"name": "r²SCAN+U (U = 1 eV on V)", "program": "dft", "known_error": "On oxides and halides with a U in our tests, it told rightly whether a magnet has a net moment or is an antiferromagnet in 158 of 184, missed measured ordered moments by 0.3 μB on average, and gave an order to 10 of 11 that really have none. Its competing phases and elements may have used any of our builds. Put on one zero, their energies agreed within 0.13 meV per atom in nine of ten, but about one magnetic run in fifty ended in another state."}, "notes": ["The moments are spins alone, and a site's is that within a sphere whose radius is about 0.4 of its atom's shortest bond.", "In our tests on five chlorides and bromides, the gap in r²SCAN with a U was up to 1.5 eV too narrow. We have tested no fluoride, whose gap may be several eV too narrow.", "The nearest spins form triangles, whose three spins can't all be opposed. So a non-collinear order, which this search leaves out, may be lower."], "caution": "Some of these results are doubtful; see the notes after them.", "structure": {"cell": {"a": 5.358, "c": 6.04}, "sites": [["Rb", "1a", 0, 0, 0], ["Ga", "1d", "1/3", "2/3", 0.5], ["V", "1f", "2/3", "1/3", 0.5], ["F", "6l", 0.0262, 0.3867, 0.3239]], "relaxed_in": "r²SCAN+U (U = 1 eV on V)", "starting_structure": "a calculated one from the Alexandria database"}, "values": {"magnetic_order": "antiferromagnetic", "kind_of_order_is_decided_in_this_method": false, "net_moment_μB_per_formula_unit": 0.0, "site_moments_μB": {"V": [2.29, -2.29]}, "list_of_orders": [{"order": "the ground state's order (spins opposed in 2/3 of the V–V pairs at 5.36 Å and none at 6.04 Å)", "energy_meV_per_magnetic_atom": -0.4}, {"order": "spins opposed in 2/3 of the V–V pairs at 5.36 Å and all at 6.04 Å", "energy_meV_per_magnetic_atom": -0.4}, {"order": "parallel spins", "energy_meV_per_magnetic_atom": 0}, {"order": "spins opposed in none of the V–V pairs at 5.36 Å and all at 6.04 Å", "energy_meV_per_magnetic_atom": 0.0}]}, "ground_state": {"method": "r²SCAN+U", "program": "dft", "energy_above_hull_meV_per_atom": 19}, "notes_on_the_results": {"notes": ["By their coarse meshes of k-points, the list's energies can be several meV off.", "The lowest orders that were compared lie within 1 meV per magnetic atom of each other, so in this method the crystal would order only below about 10 K, if at all, unless other pairs of spins couple more strongly.", "The magnetic order is undecided, since the lowest states are too close to rank with confidence. One of them has a net moment of 3.0 μB per formula unit, and the values are for another. Spins are opposed in 2/3 of the V–V pairs at 5.36 Å and in none at 6.04 Å. The spins form alternating (100) layers, 4.6 Å apart.", "This is the lowest state found from five collinear starts. The list's distances and energies, per V, are from rougher runs with fewer k-points, on the structure relaxed from parallel spins. With the full k-points, and relaxed only where that promised a gain, this state lies 0.4 meV per V below parallel spins. Relaxing this order promised next to no gain, so its structure is the one to which the parallel start relaxed. The gap depends on the order: in r²SCAN+U and on the same k-points, another state, with a net moment of 3.0 μB per formula unit, has a gap that is 0.06 eV narrower. The list leaves out the state without moments, which lies at +3427."]}}